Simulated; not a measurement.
{"fragment": "MoO2Cl2", "formula": "MoO2Cl2", "covered_by": "CH3*, 8 in the cell, or 7.1 a nm²", "face": "Mo(110)", "about": "Part of a network of reactions for the thermal atomic layer deposition of Mo on itself. The slab was cut from the crystal at rev-vdW-DF2's lattice (a = 3.149 Å), and is 6.7 Å thick, with its lowest 50% of atoms held. In rev-vdW-DF2's tests of this slab with Cl, CO and an adatom, a finer k-mesh than the energies' moved an energy of adsorption by up to 0.03 eV (1.5%), a wider cell (where the site was the same) by 0.02 eV (0.8%), and more held layers by 0.02 eV (0.9%), where the percentages are of those energies' mean size. ", "method": "Plane-wave PAW DFT in our DFT code. rev-vdW-DF2 made the structures and vibrations, from starts that learned potentials proposed, and r²SCAN+rVV10, optB88-vdW and RPBE are single points on those structures. optB88-vdW is close kin to rev-vdW-DF2, so their agreement shows little. RPBE has no dispersion, so it binds large fragments too weakly, to the slab and to each other. A star marks what is adsorbed. Energies are electronic, with no zero-point energy unless they say so. PET-MAD ran with D3 dispersion. The slab is Mo64, with its lowest 32 atoms held, in a cell of 1.12 nm² by 27.5 Å, with a dipole correction. Its k-mesh is 2×2 shifted for structures and 3×3 for energies, which are extrapolated from a Gaussian smearing of 0.2 eV. Each energy had a search for lower electronic states. rev-vdW-DF2's also tested for a magnet, and the other methods have spin only where it found one. In a bond or a structure the slab's atoms are marked (s) and the layer's (l), and z is from the slab's highest atom under the layer alone. Atoms count as bonded within 1.22 times the sum of their covalent radii plus 0.1 Å, and hollows of different stacking aren't told apart. Wavenumbers are with the slab held still, so by the reduced mass the stretch of a bond to one of its atoms is too low, by up to about half where that atom is much the lighter. The layer is held still too, so the stretch of a heavy atom's bond to one of its light atoms can be several times too low. The layer's copies are spectators, and whatever the equation names is added to them. Every structure has that same count, which stay whole on the slab but are arranged anew, and its energy is taken against the layer alone, as its own search arranged it, which needn't be the lowest way. What is added can squeeze the spectators into the rest of a small cell, which can cost more than on a wide face at this coverage. Only a metal atom that is added, bare or in a complex, may bond to spectators, and not if one of its ligands is their like. Any other bond to one counts as another species, and so as another step. Whether such a layer would form, or last at a process's temperature, isn't tested here.", "the_layer_alone_in_rev-vdW-DF2": {"copies_by_their_bonds": {"C to 2 Mo; H to 1 Mo": 3, "C to 3 Mo": 3, "C to 2 Mo": 2}}, "known_errors": ["Against 9 binding energies of H, O and small molecules on Ru, Rh and Ir, derived from measurements, the mean absolute error was 0.33 eV (29% of the mean size) in rev-vdW-DF2, 0.49 (43%) in r²SCAN+rVV10, 0.33 (29%) in optB88-vdW and 0.29 (25%) in RPBE. In rev-vdW-DF2, all of them were too strong. RPBE's error is mostly that of NH₃ and two alkanes, which it binds too weakly or not at all. In rev-vdW-DF2, 7 differences between them of over 0.2 eV (0.61 on average) were 25% off, and 100% had the right sign. So rev-vdW-DF2 missed our pass mark (0.2 eV and 25%, with differences under 50% off and 85% right in sign). Trends between faces are barely tested. No measured case had a halogen, a precursor or a large ligand, or was on Mo or a compound.", "In all 26 whole reactions that were checked against tabulated enthalpies (of metal halides, carbonyls and RuO₄), all four methods put the way from the gaseous precursor to the film too far uphill, by a mean 1.6 to 1.9 eV a molecule (47% to 57% of the mean size). Their spread doesn't show this error, and how it's shared among the steps is unknown.", "That check is of clean faces. Among spectators only two values were checked, water's binding among O on Ru and CO's barrier to burning among O on Rh (with 0.44 of a layer, against the measured 0.5), and the mean absolute error was 0.18 eV (20% of the mean size) in rev-vdW-DF2, 0.33 (37%) in r²SCAN+rVV10, 0.18 (21%) in optB88-vdW and 0.27 (30%) in RPBE. These are too few for a pass.", "A lower arrangement may exist. A fragment that is no step's reactant has seldom had such a start.", "Of 161 random states and tops on covered faces, a search twice as long from another seed found one lower by over 0.1 eV for 29 (18%), by 1.12 eV at most, and only a higher one for 25. It found one for 1 of the 2 that had none.", "In 14 random cases with no spin in the narrower cells, VASP's r²SCAN+rVV10 gave the saddles' heights over their two ends within 0.008 eV of this program's on average (1.0% of their mean size), and 0.04 eV at worst."], "search": "The learned potential PET-MAD relaxed 56 starts, and then 48 changes to the lowest. The starts brought the free molecule down onto the layer or into a hole in it, or took its poses from the clean face, so a lower form may lie behind a barrier. Some were set aside, as a spectator rose out of contact with the slab (2 starts); it broke up (1 start). Another learned potential relaxed the lowest again. DFT relaxed 6 of the proposed structures.", "reaction": "MoO2Cl2(g) → MoO2Cl2*", "its_energy_eV": {"covered": {"rev-vdW-DF2": -2.8, "r²SCAN+rVV10": -3.36, "optB88-vdW": -2.77, "signs": "agree"}, "clean": {"rev-vdW-DF2": -4.99, "r²SCAN+rVV10": -5.57, "optB88-vdW": -4.94, "RPBE": -2.88}}, "rise_from_the_clean_face_eV": {"rev-vdW-DF2": 2.19, "r²SCAN+rVV10": 2.21, "optB88-vdW": 2.17, "RPBE": 2.76, "range": "0.59 eV, 25% of their mean size (0.04 eV without RPBE)", "signs": "agree"}, "entrance": "PET-MAD pressed the molecule through the layer onto the slab and lifted it off in several ways, and DFT relaxed only the highest point of the lowest one or two, with the height of its centre held and springs that keep its bonds from stretching far, which can raise it. A point whose layer then moved by over 0.8 Å is passed over, so the easiest way in may be lower. It lay 4.9 Å from the slab, and at -0.43 eV against the free molecule in rev-vdW-DF2. So no clear barrier over the gas was seen, but the potential may hide one further in.", "in_rev-vdW-DF2": {"bonded": "Mo to 4 Mo; Cl to 1 Mo; O to 3 Mo (×2)", "bonded_on_the_clean_face": "Mo to 4 Mo; Cl to 3 Mo; Cl to 2 Mo; O to 3 Mo; O to 2 Mo", "bonds_to_the_slab_Å": {"Mo1–Mo(s)": [2.56, 2.61, 2.79, 3.09], "Cl2–Mo(s)": [2.65], "O4–Mo(s)": [2.06, 2.1, 2.18], "O5–Mo(s)": [2.05, 2.12, 2.19]}, "own_bonds_Å": {"Mo1–Cl2": 2.43, "Mo1–Cl3": 2.34, "Mo1–O4": 2.03, "Mo1–O5": 2.13}, "bader_charge_e": -2.22, "bader_charges_e": {"Mo1": 1.11, "Cl2": -0.57, "Cl3": -0.57, "O4": -1.09, "O5": -1.1}, "work_function_eV": {"the_layer_alone": 3.7, "with_it": 4.64}, "wavenumbers_cm-1": "81 88 126 138 158 171 190 292 329 350 373 403 486 526 551", "to_the_nearest_spectators_Å": ["Cl2–H(l) 2.59", "Mo1–H(l) 2.62", "O5–C(l) 2.62"], "structure_Å": "Mo1 0.00 0.00 1.86; Cl2 2.20 -0.67 2.65; Cl3 -0.47 1.27 3.77; O4 0.23 -1.88 1.13; O5 -2.02 -0.15 1.21; Mo(s) 1.88 -0.96 0.04; Mo(s) 0.83 1.64 0.02; Mo(s) -0.93 -0.97 -0.32; Mo(s) -1.90 1.62 0.04; Mo(s) -0.04 -3.61 -0.02; Mo(s) -3.61 -0.92 -0.09; H(l) 4.65 0.03 2.18; H(l) 1.37 2.24 1.90; C(l) -3.32 2.03 1.90"}, "doubts": ["Some of these results are doubtful; see the notes after them."], "notes_on_the_results": {"doubts": ["On PET-MAD 51 of 64 starts of MoO2Cl2* on the clean face broke up, so it may split as it lands. Its state is only the lowest that stayed whole."]}, "run_times": ["a search for a fragment's layers with the learned potential PET-MAD (128 atoms): 2,259 s on 16 vCPUs (AMD EPYC).", "anneals by molecular dynamics, and relaxations with a learned potential, and not DFT (96 atoms): 105 s on one shared H100.", "relaxations with a learned potential, and not DFT, 2 runs (96 to 101 atoms): 1 to 3 s each on one shared H100.", "rev-vdW-DF2 relaxation of a slab in our DFT code, 11 runs (96 to 101 atoms): 73 to 775 s each on 16 vCPUs (AMD EPYC, Intel Xeon).", "rev-vdW-DF2 single point on a slab in our DFT code, with a search for lower electronic states, 4 runs (96 to 101 atoms): 129 to 856 s each on 16 vCPUs (AMD EPYC, Intel Xeon).", "a search for a fragment's poses with the learned potential PET-MAD (69 atoms): 303 s on 16 vCPUs (AMD EPYC).", "a search for a fragment's poses among spectators with the learned potential PET-MAD (101 atoms): 1,199 s on 16 vCPUs (AMD EPYC).", "r²SCAN+rVV10 single point on a slab in our DFT code, with a search for lower electronic states, 2 runs (96 to 101 atoms): 362 to 853 s each on 16 vCPUs (AMD EPYC, Intel Xeon).", "optB88-vdW single point on a slab in our DFT code, with a search for lower electronic states, 2 runs (96 to 101 atoms): 65 to 81 s each on 16 vCPUs (AMD EPYC).", "RPBE single point on a slab in our DFT code, with a search for lower electronic states, 2 runs (96 to 101 atoms): 98 to 137 s each on 16 vCPUs (AMD EPYC, Intel Xeon).", "rev-vdW-DF2 force constants of an adsorbate by finite differences in our DFT code (101 atoms): 1,152 s on 16 vCPUs (Intel Xeon).", "rev-vdW-DF2 relaxation with a molecule's height held in our DFT code, with the learned potential PET-MAD choosing the steps, 2 runs (101 atoms): 318 to 893 s each on 16 vCPUs (AMD EPYC, Intel Xeon).", "rev-vdW-DF2 single point on a slab in our DFT code, with a search for lower electronic states (101 atoms): 290 s on 32 vCPUs (AMD EPYC).", "r²SCAN+rVV10 single point on a slab in our DFT code, with a search for lower electronic states (101 atoms): 557 s on 32 vCPUs (Intel Xeon).", "optB88-vdW single point on a slab in our DFT code, with a search for lower electronic states (101 atoms): 230 s on 32 vCPUs (AMD EPYC).", "RPBE single point on a slab in our DFT code, with a search for lower electronic states (101 atoms): 200 s on 32 vCPUs (AMD EPYC)."]}